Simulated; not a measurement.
{"formula": "Li2BaNpF8", "space_group": "C2", "property": "relaxed structure and formation energy", "method": {"name": "r²SCAN+U (U = 1 eV on Np)", "program": "dft", "known_error": "On 18 oxides and halides of Np and Pu in our tests, each left out of the fit of its elements' energies, it missed measured formation enthalpies by 0.04 eV per atom on average, but, partly against estimated enthalpies, it put some halides 0.05 to 0.27 too low."}, "notes": ["A learned potential took the relaxation's first steps, and DFT finished it. No distortion of lower symmetry was looked for, except any that an order of spins or orbitals brings, so the crystal may be unstable against one.", "The values with spin–orbit coupling rest on a further run, with no atom moved and the spins started along c. All the others leave it out.", "The hull is built from a list of measured and predicted phases of these elements, in the same method. Most of those were relaxed by a learned potential and then loosely by DFT, which in a few left the potential's cell as it was.", "The energies of the metals with a U, and of O₂, F₂ and Cl₂, each have a shift that is fitted to measured formation enthalpies.", "In our tests on halides, partly against estimated enthalpies, the method favoured trivalent Np too much, by up to 0.25 eV per atom, which bears on the energy above the hull.", "A label such as Li1 counts that element's sites, in the structure's order.", "The formation energy is relative to bcc Li, bcc Ba, Np's fitted energy and F₂'s fitted energy.", "Our list of phases has no other structure of this formula, so none was compared.", "The moments on neptunium are the spins alone, without the orbital moment, which opposes the spin and is usually as large or larger. The real moments on neptunium, and their order, may be quite different, or they may vanish.", "Neptunium has no stable isotope, so this crystal is radioactive.", "The formation energy isn't corrected for spin–orbit coupling.", "In our tests on NpO₂ and PuO₂, the gap in r²SCAN+U was 0.9 to 1.4 eV too narrow (against the measured gaps in McCleskey et al., J. Appl. Phys. 113, 013515, 2013).", "With spin–orbit coupling a gap in r²SCAN+U is usually too narrow, so it needn't be nearer the real one than the gap without.", "r²SCAN+U can choose the wrong magnetic order, or give one to a crystal that really has none."], "caution": "Some of these results are doubtful; see the notes after them.", "values": {"formation_energy_eV_per_atom": -3.765, "energy_above_hull_meV_per_atom": 22, "band_gap_eV": 2.51, "gap_is_direct": false, "least_direct_gap_eV": 2.52, "density_g_per_cm3": 5.32, "volume_Å3_per_atom": 14.05, "magnetic_order": "ferromagnetic", "kind_of_order_is_decided_in_this_method": false, "net_moment_μB_per_formula_unit": 3.0, "band_gap_with_spin_orbit_eV": 2.32, "dimensions_of_bonding": 3, "is_polar": true, "nearest_neighbours_Å": {"Li–F": 1.89, "Np–F": 2.24, "Ba–F": 2.59}, "neighbours": {"Li1 and Li2": "4 F at 1.89 to 1.93 Å [LiF₄, with angles of 99 to 136°]", "Ba": "8 F at 2.59 to 2.68 Å [BaF₈ triangular dodecahedron]", "Np": "8 F at 2.24 to 2.36 Å [NpF₈ triangular dodecahedron]", "F1, F2, F3 and F4": "1 Li at 1.89 to 1.93 Å, 1 Np at 2.24 to 2.36 Å and 1 Ba at 2.59 to 2.68 Å"}, "shortest_distances_of_other_pairs_Å": {"Li–Ba": 3.75, "Li–Np": 3.75, "Li–Li": 3.87, "Ba–Np": 3.98}, "lowest_mixture_of_other_formulas": [{"formula": "Ba3NpF10", "space_group": "Cmcm", "share_of_atoms": 0.389, "formation_energy_eV_per_atom": -4.156, "structure_is_by_analogy": true}, {"formula": "LiNpF5", "space_group": "I4_1/a", "share_of_atoms": 0.389, "formation_energy_eV_per_atom": -3.762, "structure_is_from": "OQMD"}, {"formula": "LiF", "space_group": "Fm-3m", "share_of_atoms": 0.222, "formation_energy_eV_per_atom": -3.182, "structure_is_from": "the Materials Project"}], "energy_above_that_mixture_meV_per_atom": 22}, "structure": {"cell": {"a": 7.489, "b": 11.89, "c": 5.274, "beta": 134.09}, "sites": [["Li", "2a", 0, 0, 0], ["Li", "2b", 0, 0.2382, 0.5], ["Ba", "2a", 0, 0.494, 0], ["Np", "2b", 0, 0.7471, 0.5], ["F", "4c", 0.1158, 0.9019, 0.8468], ["F", "4c", 0.1649, 0.3054, 0.3826], ["F", "4c", 0.2214, 0.6789, 0.0516], ["F", "4c", 0.2278, 0.5864, 0.6052]], "relaxed_in": "r²SCAN+U (U = 1 eV on Np)", "before_relaxation": {"source": "a calculated one from the Alexandria database", "space_group": "C2", "cell": {"a": 7.636, "b": 11.93, "c": 5.374, "beta": 134.04}, "sites": [["Li", "2a", 0, 0, 0], ["Li", "2b", 0, 0.2383, 0.5], ["Ba", "2a", 0, 0.4939, 0], ["Np", "2b", 0, 0.7469, 0.5], ["F", "4c", 0.1178, 0.9017, 0.8453], ["F", "4c", 0.1714, 0.3053, 0.3883], ["F", "4c", 0.2219, 0.6789, 0.0445], ["F", "4c", 0.2245, 0.586, 0.5997]]}}, "notes_on_the_results": {"notes": ["The lowest orders that were compared lie within 1 meV per magnetic atom of each other, so in this method the crystal would order only below about 10 K, if at all, unless other pairs of spins couple more strongly.", "Through its 4 F, each Li shares corners with 4 Ba and 4 Np. Through its 8 F, Ba shares edges with 4 Np, and corners with 8 Li. Through its 8 F, Np shares edges with 4 Ba, and corners with 8 Li.", "The magnetic order is undecided, since the lowest states are too close to rank with confidence.", "Occupations of the f shells' natural orbitals, out of 1 for each spin, with U = 1 eV on Np: Np, majority 1.00, 0.99 × 2, 0.09, 0.08, 0.06, 0.04 and minority 0.07, 0.06, 0.05, 0.04 × 2, 0.03, 0.02. These 5f orbitals are found without spin–orbit coupling, which would mix them, so the real states are combinations of them.", "The electrons with a U may settle in several states, and this is the lowest that a search found in this cell. An order of f orbitals can distort a crystal far more here than it really does.", "The band gap is indirect, from the zone-boundary point k = (1, 0, −0.5) to the zone-boundary point k = (0.5, 0.5, 0). Both edges of the gap belong to the majority spin. The least direct gap within one spin lies at a point near k = (0.65, 0, −0.29). Here k is in the reciprocal axes of the conventional cell."]}, "run_times": {"relaxation_and_ground_state": ["The learned potential PET-OMat, first guess at the structure, which DFT may not use (12 atoms): 10 s on 4 vCPUs (Intel Xeon).", "r²SCAN+U single point, 10 runs: from 25 s (12 atoms, 60 k-points, light settings) to 2.1 min (12 atoms, 60 k-points, spin-polarised) on 4 vCPUs (Intel Xeon), summing to 9.8 min.", "r²SCAN+U single point, 5 runs (24 atoms, spin-polarised): from 13 s (32 k-points, light settings) to 3.3 min (128 k-points) on 16 vCPUs (Intel Xeon), summing to 4.5 min.", "r²SCAN+U search for the lowest filling of the orbitals, 2 runs (12 atoms, 16 k-points, spin-polarised, light settings): 32 to 71 s each on 4 vCPUs (Intel Xeon).", "r²SCAN+U relaxation, 3 runs (12 atoms, spin-polarised): from 81 s (256 k-points, 2 steps) to 2.0 min (60 k-points, 12 steps) on 16 vCPUs (Intel Xeon), summing to 4.9 min.", "r²SCAN+U single point with band energies, 2 runs (12 atoms, 256 k-points, spin-polarised): 56 s (bands at 34 k-points) and 72 s (bands at 123 k-points) on 16 vCPUs (Intel Xeon).", "r²SCAN+U single point with band energies (12 atoms, 32 k-points, bands at 19 k-points, spin-polarised): 66 s on 4 vCPUs (Intel Xeon).", "r²SCAN+U+SOC single point with band energies, 2 runs (12 atoms, 32 k-points): 98 s (bands at 19 k-points) and 4.2 min (with a search for the band edges over many further k-points) on 16 vCPUs (Intel Xeon).", "Together these used 5.5 vCPU-hours."]}}